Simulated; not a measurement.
{"formula": "LaYIr", "space_group": "C2/m", "property": "Mössbauer parameters", "of": {"nucleus": "193Ir"}, "method": {"name": "r²SCAN", "program": "dft", "known_error": "These runs use's own PAW data, which differ from the ground state's."}, "notes": ["Spin–orbit coupling is left out, which can move the gradients at and beside Ir. In our tests it moved some heavy elements' by next to nothing, and Bi's in Bi₂Se₃ by over half."], "values": {"sites": {"Ir": {"isomer_shift_mm_per_s": 2.48, "quadrupole_splitting_mm_per_s": 4.94, "Vzz_1e21_V_per_m2": 32.0, "asymmetry": 0.06, "Vzz_axis": "towards a neighbouring La"}}}, "structure": {"cell": {"a": 6.846, "b": 6.839, "c": 6.902, "beta": 93.76}, "sites": [["La", "4i", 0.2435, 0, 0.3886], ["Y", "4g", 0, 0.2546, 0], ["Ir", "4i", 0.2177, 0, 0.7679]], "relaxed_in": "r²SCAN", "starting_structure": "a calculated one from the Alexandria database"}, "ground_state": {"method": "r²SCAN", "program": "dft", "energy_above_hull_meV_per_atom": 45, "magnetic_order": "none"}, "notes_on_the_results": {"notes": ["The parameters are for atoms at rest. Velocities are for the γ ray of 73 keV. The splitting has the sign of eQVzz, for the ground level's tabulated quadrupole moment Q of +751 mb (Stone, IAEA, INDC(NDS)-0833, 2021).", "By Löwdin's projections in the DFT code, Ir's d orbitals hold 8.10 electrons, and dxy + dx²−y² − (dxz + dyz)/2 − dz² is +0.08, with z along the axis of Vzz. These counts move charge from anions to cations, so they compare only between sites with like neighbours, and to about 0.03 electron. A positive imbalance makes Vzz more positive, but uneven p orbitals, which aren't counted, often outweigh it.", "The isomer shift is against Ir metal, from the density at the nucleus by a straight line that is fitted to the measured shifts of 7 sites. So few sites make the known error itself unsure, and five of them are complex ions, which we calculated in salts of our own choice."]}, "run_times": {"this_property": ["r²SCAN single point with electric field gradients (6 atoms, 2,304 k-points): 61 s on 4 vCPUs (AMD EPYC).", "r²SCAN single point with electric field gradients on a coarser k-mesh as a check (6 atoms, 1,183 k-points): 1.8 min on 4 vCPUs (Intel Xeon).", "r²SCAN single point (6 atoms, 605 k-points): 32 s on 4 vCPUs (AMD EPYC).", "Together these used 13 vCPU-minutes."]}}